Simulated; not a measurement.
{"title": "A matched pair for the selective deposition of SiO₂: SiH₂(NEt₂)₂, with SiMe₃(NMe₂) as the inhibitor, on Mo(110) and on SiO₂", "precursor": "SiH₂(NEt₂)₂ [bis(diethylamino)silane]", "inhibitor": "SiMe₃(NMe₂) [(dimethylamino)trimethylsilane]", "co-reactant": "H₂O [water]", "series": ["Selective deposition: SiH₂(NEt₂)₂ [bis(diethylamino)silane], after SiMe₃(NMe₂) [(dimethylamino)trimethylsilane], on two surfaces. The first is each member in turn, and the second is amorphous SiO₂ with 4.1 OH per nm²", "Selective deposition: each precursor, after SiMe₃(NMe₂) [(dimethylamino)trimethylsilane], on two surfaces. The first is bare Mo(110), and the second is amorphous SiO₂ with 4.1 OH per nm²"], "method": "Plane-wave PAW DFT, on periodic slabs. Learned potentials quenched any glass and proposed the poses and paths, and r²SCAN+rVV10 refined the lowest, so it gives the structures, bond lengths and charges. The other functionals' energies are single points on those structures, with hybrids only where the slab has a gap. A lower pose or path may exist, and only a few sorts of first reaction were searched. On a layer those were up to three sorts at what is left of the surface, and one attack on the inhibitor.", "known_errors": "Such calculations failed our test of whether they predict a measured selectivity. A kinetic rule, which we fixed beforehand, turned their energies into a call of growth on one surface, on the other, or with no selectivity. It was right for 22 of 50 published cases (44%), where always saying “no selectivity” is right for 25. Of the 25 selective cases it got 6 and had 3 backwards, and it called 9 of the other 25 selective. Where all the functionals agreed it was right for 19 of 38. On 24 further cases it got 11, as does that same guess. This tests the slabs, the energies and that rule together, and says nothing of any one energy's accuracy. The simpler comparisons of rates that are given here weren't tested themselves, and neither they nor the methods' agreement should be read as a forecast of whether or where a film grows. Each surface is one small, ideal patch, which is taken to stay as it is. A rate is that of the most reactive site that was found, however scarce, so a face with few such sites can seem as reactive as one with many. Steps, grain boundaries, dirt, later reactions, the precursor's decomposition in the gas and the growth of nuclei are left out, so a ratio of first steps' rates isn't a film's selectivity. This method's transition states missed our check against measurements: r²SCAN+rVV10 put 18 of 19, mostly of small molecules on silicon and metals, lower against the gas than experiments do, and was off by 0.38 eV on average (76% of their mean size, or 3.7 decades in a rate at 250 °C), and rev-vdW-DF2 by 0.30 eV (59%). A second check judged r²SCAN+rVV10's mean errors by pass marks that we fixed beforehand. Its measurements are mostly of small molecules, and its desorptions mostly of weakly bound ones, near 200 K. The 55 free-energy barriers to desorption from metals were 22% off, mostly too high, which passes, but is no better than guessing one value for all (rev-vdW-DF2 was 30% off, mostly too low, and misses). Without Au and Ag r²SCAN+rVV10's error is 32%, which would miss. The 31 on bare oxides and graphite were 18% off, which passes (rev-vdW-DF2 was 29% off, and misses). The 20 prefactors of desorption were 1.5 decades off, mostly too high, which only just passes, but is no better than guessing one value for all. The 16 free-energy barriers to a first reaction on metals were 26% off, mostly too low, which misses (rev-vdW-DF2 was 26% off, mostly too low, and misses). The 14 free-energy barriers to a layer's decomposition on metals were 51% off, mostly too high, which misses, and is no better than guessing one value for all (rev-vdW-DF2 was 50% off, and misses). The worst was four times too high, in a perfect layer that left its fragments no free site, and 3 more layers gave no value. The 10 chances that a precursor reacts at a collision were 4.2 decades off, too high in 8, which misses, and is no better than guessing one value for all (rev-vdW-DF2 was 4.0 decades off, too high in 8, and misses). About half of those references are our estimates from the dose that saturates a face, whereas the calculation is for its best site. The 12 chances that H₂ or CH₄ reacts at a collision with a metal were 1.6 decades off, too high in 12, which passes (rev-vdW-DF2 was 1.0 decades off, too high in 10, and passes). The 43 full layers' densities were 27% off, which misses. On metals the outcome was right for 42 of 43 molecules that react on heating, and 18 of 27 that leave whole, which misses. Another 5 of its slowest cases hadn't ended. No rate was checked for a precursor of Mo, Ru or Hf, on a native oxide, or for any precursor on a layer. The SiO₂ slab isn't in its lowest form. The values here count from the slab as it was prepared, unless they say otherwise.", "definitions": "Energies are electronic ones, in eV, with no zero-point term. A binding energy, a top and a reaction energy count from the surface and the molecule apart, and are negative where they lie lower. A reaction's top is its highest saddle, or what stands in for one, and its products may lie higher still. Its barrier is that top above the whole molecule's bound state, as it's given. No barrier was searched between that state and the gas or a path's start, so the desorption barrier is taken as the binding's size. A reaction's values are those of the site where its path was followed, and its product may lie lower at another. A table of the fastest reaction's rates takes each method's own fastest at each temperature. But on a layer each reaction's way in from the gas was followed too, and gives the top where it's the harder step. A layer's loss counts from the intact layer, with any co-reactant apart. It's that of one of the better-held molecules, so a weaker one may go sooner, and the last ones later. A method that has no value for it is given r²SCAN+rVV10's in the fates. Those and the uptakes are a freshly dosed layer's, before any co-reactant. A star marks what is bound to the surface, and ·H a molecule or ligand that has taken up a hydrogen.", "rates": {"about": "Rates are by transition-state theory, from each named method's energies on r²SCAN+rVV10's structures, with a value for each temperature. The spread is the range of the methods' logarithms. rev-vdW-DF2 and optB88-vdW are close kin, so their agreement shows little. Gases are ideal, with their translation, rigid rotation, symmetry number and spin. Calculated vibrations are r²SCAN+rVV10's harmonic ones, of the whole molecule and of the surface's light atoms that it engages. A small imaginary one counts as real, and any under 50 cm⁻¹ is raised to that. Estimated vibrations come from a rule of ours, which turns a gas's rigid motions into soft vibrations and is fitted to calculated ones, so their prefactors are only typical ones. On 919 calculated states, most of them outside that fit, it misses the free energy's thermal part by 12% on average (about 13-fold in a rate at 280 °C), and by far more with bulky ligands, so it's shifted to match a like calculated state where there is one. For a bulky precursor that is bonded or reacting on an insulator's layer, that shift instead comes from fits of ours to how tightly its structure is held, made on about 4,000 calculated states. With each face left out in turn, they miss those states' thermal part by 5% on average (about threefold in a rate at 250 °C). They're less sure in the most crowded states, and at a top that is no saddle. On a conductor's layer the same fits are used, and are less sure, since they were made on insulators. They're corrected there by half of their mean miss on the clean face, for that precursor or else for others. Every site is taken to cover 0.2 nm², to match the calculated one, to ignore its neighbours and to trap each molecule that strikes it while it's empty. Desorption follows from that by detailed balance. “At once” marks a constant over kT/h, about 10¹³ s⁻¹, where this theory fails and no spread is given. A reaction's rate is how fast an unreacted site is converted for good, if that were its only reaction. A product can fall back until its by-product leaves, or until a further step uses it up, which is assumed to take a second. Only the time that a site spends unreacted is counted, so a rate can exceed that step's. A reaction with no barrier, whose product lies below the bound molecule, is taken straight from the gas, with no wait as that molecule, so its rate is an upper limit. A layer's group that leaves as a molecule counts as lost only once it's in the gas. An H atom that splits off an arriving molecule on a metal is assumed not to return. The rate includes the wait for a molecule, so it can't exceed the collisions, and methods that all reach that limit may still differ on the barrier. Tunnelling, other conformers and a weakly bound molecule's free gliding are left out, so the spread isn't the whole error. These are single steps on an ideal face, and not rates of growth.", "celsius": [150, 250, 350], "pressures_Pa": {"precursor": 10, "inhibitor": 100, "co-reactant": 100}}, "surfaces": {"Mo(110)": {"is": "bare Mo(110)", "work_function_eV": {"r²SCAN+rVV10": 4.74}}, "SiO₂": {"is": "amorphous SiO₂ with 4.1 OH per nm²", "note": "This is one patch of 1.5 nm² of one glass, whose sites differ from each other and from other patches'. It has strained small rings, and hollows about 5 Å deep.", "its_form_here": "These are the values of another form of the surface, 0.02 eV below the prepared one in r²SCAN+rVV10, to which it relaxed once a molecule was taken off.", "slab's_band_edges_from_the_vacuum_eV": {"r²SCAN+rVV10": {"highest_filled": -7.94, "lowest_empty": -1.73}, "HSE06-D3(BJ)": {"highest_filled": -8.88, "lowest_empty": -1.54}}}}, "precursor_on_the_clean_surfaces": {"Mo(110)": {"cell": "1.12 nm², 64 atoms before the gas, 3×3 k-points and 510 eV", "doubts": ["Some of these results are doubtful; see the notes after them."], "whole_molecule": {"held_by": "3 bonds between its Si and the face's Mo, 2 bonds between its H and the face's Mo and 1 bond between its N and the face's Mo", "shortest_distances_Å": {"its Si to the face's Mo": 2.53, "its H to the face's Mo": 1.82, "its N to the face's Mo": 2.37}, "its_most_stretched_bond": "Si–H, by 13%", "bader_charge_of_the_bound_molecule_e": -0.65, "binding_energy_eV": {"r²SCAN+rVV10": -3.65, "rev-vdW-DF2": -3.24, "optB88-vdW": -3.2, "spread": "0.45 eV (12%)"}, "vibrations": "calculated", "desorption": {"log10_prefactor_per_second_at_250_C": 20.5, "log10_rate_constant_per_second": {"r²SCAN+rVV10": [-22.8, -14.5, -8.9], "rev-vdW-DF2": [-18.0, -10.6, -5.6], "optB88-vdW": [-17.4, -10.1, -5.2], "spread": [5.4, 4.4, 3.7]}}}, "fastest_reaction_by_r²SCAN+rVV10_at_250_C": {"equation": "SiH₂(NEt₂)₂ → SiH(NEt₂)₂* + H*", "doubts": ["Some of these results are doubtful; see the notes after them."], "sort": "scission of its Si–H bond", "bader_charge_of_the_gas's_atoms_at_its_end_e": -0.88, "reaction_energy_eV": {"r²SCAN+rVV10": -3.77, "rev-vdW-DF2": -3.36, "optB88-vdW": -3.28, "spread": "0.49 eV (13%)"}, "vibrations": "calculated", "notes_on_the_results": {"doubts": ["No barrier was found on the path to its product, so its rate is an upper limit.", "On its path the molecule comes near its periodic image, so the values include that contact."]}}, "other_reactions": [{"equation": "SiH₂(NEt₂)₂ → C₈H₂₁N₂Si* + H*, by C–H scission", "r²SCAN+rVV10": {"reaction_energy_eV": -4.19}}], "notes_on_the_results": {"doubts": ["The bound molecule comes within 2.4 Å of its periodic image, so its energy includes that contact."]}}, "SiO₂": {"cell": "1.45 nm², 101 atoms before the gas, 1×1 k-points and 540 eV", "whole_molecule": {"held_by": "1 hydrogen bond between its N and the face's H", "shortest_distances_Å": {"its N to the face's H": 1.64}, "its_most_stretched_bond": "Si–N, by 3%", "bader_charge_of_the_bound_molecule_e": 0.12, "binding_energy_eV": {"r²SCAN+rVV10": -1.17, "rev-vdW-DF2": -1.11, "optB88-vdW": -1.46, "HSE06-D3(BJ)": -1.25, "ωB97M-V": -1.16, "spread": "0.35 eV (30%)"}, "vibrations": "calculated", "desorption": {"log10_prefactor_per_second_at_250_C": 19.6, "log10_rate_constant_per_second": {"r²SCAN+rVV10": [6.8, 9.2, 10.9], "rev-vdW-DF2": [7.4, 9.7, 11.3], "optB88-vdW": [3.2, 6.4, 8.5], "HSE06-D3(BJ)": [5.7, 8.4, 10.2], "ωB97M-V": [6.8, 9.3, 10.9], "spread": [4.2, 3.3, 2.8]}}}, "fastest_reaction_by_r²SCAN+rVV10_at_250_C": {"equation": "O–H* + SiH₂(NEt₂)₂ → O–SiH₂(NEt₂)* + HNEt₂", "doubts": ["Some of these results are doubtful; see the notes after them."], "sort": "exchange of its NEt₂ with the face's O–H", "lengths_at_its_top_Å": {"O–H, parting": 1.36, "H–N, forming": 1.03, "Si–O, forming": 2.29}, "reaction_energy_with_the_by_product_in_the_gas_eV": {"r²SCAN+rVV10": -0.92, "rev-vdW-DF2": -0.85, "optB88-vdW": -0.97, "HSE06-D3(BJ)": -0.94, "ωB97M-V": -0.92, "spread": "0.12 eV (13%)"}, "the_same_with_the_product_settled_to_a_lower_form_which_the_rates_do_not_use_eV": {"r²SCAN+rVV10": -1.19, "rev-vdW-DF2": -1.11, "optB88-vdW": -1.37, "HSE06-D3(BJ)": -1.25, "ωB97M-V": -1.25, "spread": "0.26 eV (22%)"}, "desorption_barrier_of_the_by_product_eV": {"r²SCAN+rVV10": 0.46, "rev-vdW-DF2": 0.42, "optB88-vdW": 0.7, "HSE06-D3(BJ)": 0.55, "ωB97M-V": 0.56, "spread": "0.28 eV (61%)"}, "vibrations": "calculated", "log10_prefactor_per_second_at_250_C": 11.1, "notes_on_the_results": {"doubts": ["An approximate top stands in for its transition state, so its rate is rough.", "Its top is a saddle that a separate search of ours found, and wasn't converged again here."]}}, "other_reactions": [{"equation": "O–H* + SiH₂(NEt₂)₂ → O–SiH(NEt₂)₂* + H₂", "r²SCAN+rVV10": {"reaction_energy_with_the_by_product_in_the_gas_eV": -1.98}}]}}, "inhibitor_on_the_clean_surfaces": {"Mo(110)": {"cell": "1.12 nm², 64 atoms before the gas, 3×3 k-points and 510 eV", "whole_molecule": {"held_by": "1 bond between its N and the face's Mo", "shortest_distances_Å": {"its N to the face's Mo": 2.45}, "its_most_stretched_bond": "Si–N, by 5%", "bader_charge_of_the_bound_molecule_e": -0.12, "binding_energy_eV": {"r²SCAN+rVV10": -1.33, "rev-vdW-DF2": -1.1, "optB88-vdW": -1.15, "spread": "0.23 eV (17%)"}, "vibrations": "calculated", "desorption": {"log10_prefactor_per_second_at_250_C": 18.6, "log10_rate_constant_per_second": {"r²SCAN+rVV10": [3.2, 6.1, 8.1], "rev-vdW-DF2": [5.9, 8.4, 10.0], "optB88-vdW": [5.3, 7.9, 9.6], "spread": [2.7, 2.3, 1.9]}}}, "fastest_reaction_by_r²SCAN+rVV10_at_250_C": {"equation": "SiMe₃(NMe₂) → C₅H₁₄NSi* + H*, by C–H scission", "doubts": ["Some of these results are doubtful; see the notes after them."], "sort": "scission of one of its C–H bonds", "lengths_at_its_top_Å": {"C–H, parting": 1.43}, "bader_charge_of_the_gas's_atoms_at_its_end_e": -1.11, "reaction_energy_eV": {"r²SCAN+rVV10": -2.35, "rev-vdW-DF2": -2.03, "optB88-vdW": -1.97, "spread": "0.38 eV (16%)"}, "vibrations": "calculated", "log10_prefactor_per_second_at_250_C": 12.0, "notes_on_the_results": {"doubts": ["Its reaction energy is that of a lower form of the product, to which no way was calculated."]}}, "other_reactions": [{"equation": "SiMe₃(NMe₂) → SiC₄H₁₂N* + CH₃*", "doubts": ["Some of these results are doubtful; see the notes after them."], "r²SCAN+rVV10": {"reaction_energy_eV": -2.36}, "notes_on_the_results": {"doubts": ["Its reaction energy is that of a lower form of the product, to which no way was calculated."]}}, {"equation": "SiMe₃(NMe₂) → SiMe₃* + NMe₂*", "doubts": ["Some of these results are doubtful; see the notes after them."], "r²SCAN+rVV10": {"reaction_energy_eV": -2.42}, "notes_on_the_results": {"doubts": ["No path was found.", "On its path the molecule comes near its periodic image, so the values include that contact."]}}]}, "SiO₂": {"cell": "1.45 nm², 101 atoms before the gas, 1×1 k-points and 540 eV", "whole_molecule": {"held_by": "1 hydrogen bond between its N and the face's H", "shortest_distances_Å": {"its N to the face's H": 1.61}, "its_most_stretched_bond": "Si–N, by 3%", "bader_charge_of_the_bound_molecule_e": 0.12, "binding_energy_eV": {"r²SCAN+rVV10": -1.08, "rev-vdW-DF2": -1.06, "optB88-vdW": -1.3, "HSE06-D3(BJ)": -1.18, "ωB97M-V": -1.06, "spread": "0.24 eV (22%)"}, "vibrations": "calculated", "desorption": {"log10_prefactor_per_second_at_250_C": 18.4, "log10_rate_constant_per_second": {"r²SCAN+rVV10": [6.5, 8.8, 10.3], "rev-vdW-DF2": [6.8, 9.0, 10.5], "optB88-vdW": [4.0, 6.7, 8.6], "HSE06-D3(BJ)": [5.4, 7.9, 9.6], "ωB97M-V": [6.9, 9.1, 10.6], "spread": [2.9, 2.4, 2.0]}}}, "fastest_reaction_by_r²SCAN+rVV10_at_250_C": {"equation": "O–H* + SiMe₃(NMe₂) → O–SiMe₃* + HNMe₂", "doubts": ["Some of these results are doubtful; see the notes after them."], "sort": "exchange of its NMe₂ with the face's O–H", "lengths_at_its_top_Å": {"O–H, parting": 2.16, "H–N, forming": 1.02, "Si–O, forming": 1.93}, "reaction_energy_with_the_by_product_in_the_gas_eV": {"r²SCAN+rVV10": -0.99, "rev-vdW-DF2": -0.92, "optB88-vdW": -1.02, "HSE06-D3(BJ)": -1.01, "ωB97M-V": -1.0, "spread": "0.10 eV (10%)"}, "desorption_barrier_of_the_by_product_eV": {"r²SCAN+rVV10": 0.51, "rev-vdW-DF2": 0.47, "optB88-vdW": 0.66, "HSE06-D3(BJ)": 0.54, "ωB97M-V": 0.54, "spread": "0.19 eV (37%)"}, "vibrations": "calculated", "log10_prefactor_per_second_at_250_C": 12.1, "notes_on_the_results": {"doubts": ["An approximate top stands in for its transition state, so its rate is rough.", "Its top is a saddle that a separate search of ours found, and wasn't converged again here."]}}}}, "inhibitor_layers": {"Mo(110)": {"form": "a layer of SiC₅H₁₄N from SiMe₃(NMe₂), held by C–Mo and N–Mo bonds (SiMe₃(NMe₂) → SiC₅H₁₄N* + ½ H₂)", "molecules_in_the_cell": 3, "molecules_per_nm2": 2.0, "height_Å": 5.5, "bonds_to_the_face": {"C–Mo": {"for_each_molecule": 2.3, "mean_Å": 2.36}, "N–Mo": {"for_each_molecule": 1.0, "mean_Å": 2.44}}, "share_of_the_face_hidden_from_above": 0.82, "widest_opening_from_above_Å": 1.9, "widest_opening_with_one_missing_Å": 7.2, "energy_of_adding_the_first_eV": {"r²SCAN+rVV10": -1.64, "rev-vdW-DF2": -1.46, "optB88-vdW": -1.42, "spread": "0.22 eV (13%)"}, "loss_by_heat": {"equation": "C₅H₁₄NSi* → CH₂* + C₄H₁₂NSi*", "doubts": ["Only the scission of one of each molecule's Si–C bonds was searched. Its other bonds may part far sooner.", "Some of these results are doubtful; see the notes after them."], "reaction_energy_eV": {"r²SCAN+rVV10": -0.34, "rev-vdW-DF2": -0.27, "optB88-vdW": -0.13, "spread": "0.21 eV (62%)"}, "vibrations": "calculated and estimated", "log10_rate_of_crossing_its_top_per_molecule_per_second": {"r²SCAN+rVV10": [9.5, 10.1, 10.5], "rev-vdW-DF2": [9.8, 10.3, 10.7], "optB88-vdW": [8.6, 9.4, 9.9], "spread": [1.2, 0.9, 0.8]}, "notes_on_the_results": {"doubts": ["By r²SCAN+rVV10 at 250 °C its product mostly falls back, so its rate of crossing is an upper limit on its decomposing by this path.", "In C₅H₁₄NSi* → CH₂* + C₄H₁₂NSi* nothing was followed to the gas. Its products lie where the path ended, which may be far above their lowest places. So the molecule may decompose nearly as fast as it crosses that top."]}}, "loss_by_H₂O": {"equation": "C₅H₁₄NSi* + H₂O → SiMe₃(NMe₂) + OH*", "doubts": ["Some of these results are doubtful; see the notes after them."], "reaction_energy_with_the_by_product_in_the_gas_eV": {"r²SCAN+rVV10": 0.45, "rev-vdW-DF2": 0.39, "optB88-vdW": 0.39, "spread": "0.06 eV (13%)"}, "the_same_with_the_product_settled_to_a_lower_form_which_the_rates_do_not_use_eV": {"r²SCAN+rVV10": -0.12, "rev-vdW-DF2": -0.11, "optB88-vdW": -0.07, "spread": "0.05 eV (42%)"}, "vibrations": "calculated", "log10_rate_per_molecule_per_second": {"r²SCAN+rVV10": [1.1, 1.3, 1.6], "rev-vdW-DF2": [0.4, 0.8, 1.1], "optB88-vdW": [1.3, 1.5, 1.7], "spread": [0.9, 0.7, 0.6]}, "notes_on_the_results": {"doubts": ["This is of H₂O's binding. The face has rearranged under the bound molecule, in that 1 of its Mo–H and 1 of its Mo–C bonds parted. The binding includes that, and no barrier to it was searched for.", "The layer is crowded, in that its weakest molecule gains 0.4 eV less than a lone one in r²SCAN+rVV10. Any one molecule's loss can relieve that, so a fast loss may only thin the layer."]}}}, "SiO₂": {"form": "a layer of SiC₃H₉ from SiMe₃(NMe₂), held by Si–O bonds, in place of some of the face's H (SiMe₃(NMe₂) + H* → SiC₃H₉* + C₂H₇N)", "molecules_in_the_cell": 4, "molecules_per_nm2": 2.8, "height_Å": 3.1, "bonds_to_the_face": {"Si–O": {"for_each_molecule": 1.0, "mean_Å": 1.67}}, "share_of_the_face_hidden_from_above": 0.79, "widest_opening_from_above_Å": 3.2, "widest_opening_with_one_missing_Å": 5.1, "face's_protons_left_in_the_cell": {"O–H": 2}, "energy_of_adding_the_first_eV": {"r²SCAN+rVV10": -1.06, "rev-vdW-DF2": -0.97, "optB88-vdW": -1.11, "HSE06-D3(BJ)": -1.12, "ωB97M-V": -1.06, "spread": "0.15 eV (14%)"}, "loss_by_heat": {"equation": "C₃H₉OSi* + H* → C₃H₁₀OSi", "doubts": ["Some of these results are doubtful; see the notes after them."], "reaction_energy_with_the_by_product_in_the_gas_eV": {"r²SCAN+rVV10": 2.16, "rev-vdW-DF2": 1.95, "optB88-vdW": 2.21, "HSE06-D3(BJ)": 2.31, "ωB97M-V": 2.17, "spread": "0.36 eV (17%)"}, "vibrations": "calculated and estimated", "log10_rate_per_molecule_per_second": {"r²SCAN+rVV10": [-5.6, -1.4, 1.1], "rev-vdW-DF2": [-3.7, -0.4, 1.9], "optB88-vdW": [-6.0, -1.5, 1.2], "HSE06-D3(BJ)": [-7.2, -2.5, 0.2], "ωB97M-V": [-5.7, -1.7, 0.8], "spread": [3.5, 2.1, 1.7]}, "notes_on_the_results": {"doubts": ["Its top has no imaginary vibration among the atoms that were moved, so it's very flat, or needs more of the face to move.", "A path with a saddle 0.28 eV lower was passed over, for its poorer product or its other stages.", "The step C₃H₉OSi* + H* → C₃H₁₀OSi uses up a cell's 2 remaining acidic H, so by itself it can take at most 2 of its 4 molecules, and only thins the layer.", "The layer is crowded, in that its weakest molecule gains 0.4 eV less than a lone one in r²SCAN+rVV10. Any one molecule's loss can relieve that, so a fast loss may only thin the layer."]}}, "loss_by_H₂O": {"equation": "C₃H₉Si* + H₂O → C₃H₁₀OSi + H*", "doubts": ["Some of these results are doubtful; see the notes after them."], "reaction_energy_with_the_by_product_in_the_gas_eV": {"rev-vdW-DF2": 0.29, "optB88-vdW": 0.51, "HSE06-D3(BJ)": 0.46, "ωB97M-V": 0.45}, "vibrations": "calculated", "log10_rate_per_molecule_per_second": {"rev-vdW-DF2": [-12.5, -9.8], "HSE06-D3(BJ)": [-14.0, -11.0, -9.0], "ωB97M-V": [-13.4, -10.5, -8.6]}, "notes_on_the_results": {"doubts": ["The layer is crowded, in that its weakest molecule gains 0.4 eV less than a lone one in r²SCAN+rVV10. Any one molecule's loss can relieve that, so a fast loss may only thin the layer."]}}}}, "precursor_on_a_full_layer": {"Mo(110)": {"note": "These take the layer as given, though r²SCAN+rVV10 doesn't show it to stay at 150 or 250 or 350 °C.", "cell": "1.54 nm², with 151 atoms in the slab and its layer, 2×2 k-points and a cutoff of 510 eV", "whole_molecule": {"held_by": "no bond or hydrogen bond, going by distances", "shortest_distances_Å": {"its Si to an inhibitor's H": 2.89}, "height_of_its_Si_above_the_undisturbed_layer's_highest_heavy_atom_Å": 1.2, "bader_charge_of_the_bound_molecule_e": -0.01, "binding_energy_eV": {"r²SCAN+rVV10": -0.59, "rev-vdW-DF2": -0.52, "optB88-vdW": -0.78, "spread": "0.26 eV (44%)"}, "vibrations": "estimated", "desorption": {"log10_rate_constant_per_second": {"r²SCAN+rVV10": ["at once", "at once", "at once"], "rev-vdW-DF2": ["at once", "at once", "at once"], "optB88-vdW": [10.9, 12.4, "at once"]}}}, "other_reactions": [{"equation": "SiH₂(NEt₂)₂ → C₈H₂₁N₂Si* + H*, by C–H scission", "doubts": ["Some of these results are doubtful; see the notes after them."], "r²SCAN+rVV10": {"reaction_energy_eV": -0.75}, "notes_on_the_results": {"doubts": ["The search moved inhibitors by up to 2.7 Å across the face, and the energies include that. No barrier to those moves was calculated, so the layer may block more than this shows."]}}]}}, "precursor_on_a_layer_with_one_molecule_missing": {"Mo(110)": {"note": "These take the layer as given, though r²SCAN+rVV10 doesn't show it to stay at 150 or 250 or 350 °C.", "cell": "1.54 nm², with 130 atoms in the slab and its layer, 2×2 k-points and a cutoff of 510 eV", "not_searched": ["No further reaction was searched, since in the learned potential the precursor reacts freely with the face itself."], "whole_molecule": {"held_by": "bonding of its Si to the face's Mo, bonding of its H to the face's Mo and bonding of its N to the face's Mo", "shortest_distances_Å": {"its H to the face's Mo": 1.82, "its Si to the face's Mo": 2.53}, "height_of_its_Si_above_the_undisturbed_layer's_highest_heavy_atom_Å": -2.8, "bader_charge_of_the_bound_molecule_e": -0.75, "binding_energy_eV": {"r²SCAN+rVV10": -3.42, "rev-vdW-DF2": -3.04, "optB88-vdW": -3.12, "spread": "0.38 eV (11%)"}, "vibrations": "estimated", "desorption": {"log10_prefactor_per_second_at_250_C": 20.7, "log10_rate_constant_per_second": {"r²SCAN+rVV10": [-19.4, -11.7, -6.5], "rev-vdW-DF2": [-14.8, -8.0, -3.4], "optB88-vdW": [-15.7, -8.7, -4.0], "spread": [4.6, 3.7, 3.1]}}}, "fastest_reaction_by_r²SCAN+rVV10_at_250_C": {"equation": "SiH₂(NEt₂)₂ → SiH(NEt₂)₂* + H*", "doubts": ["Some of these results are doubtful; see the notes after them."], "sort": "scission of its Si–H bond", "lengths_at_its_top_Å": {"Si–H, parting": 2.02}, "reaction_energy_eV": {"r²SCAN+rVV10": -3.68, "rev-vdW-DF2": -3.28, "optB88-vdW": -3.36, "spread": "0.40 eV (11%)"}, "vibrations": "estimated", "log10_prefactor_per_second_at_250_C": 12.6, "notes_on_the_results": {"doubts": ["By r²SCAN+rVV10 at 250 °C its H could return within a second, so its rate holds only if that H is carried off."]}}, "other_reactions": [{"equation": "SiH₂(NEt₂)₂ → its products* (Si–H parted)", "doubts": ["Some of these results are doubtful; see the notes after them."], "r²SCAN+rVV10": {"reaction_energy_eV": -3.4}, "notes_on_the_results": {"doubts": ["No barrier was found.", "At 250 °C its product mostly falls back.", "That nothing hinders its way from the gas is the learned potential's finding alone."]}}]}, "SiO₂": {"note": "These take the layer as given, though r²SCAN+rVV10 doesn't show it to stay at 350 °C.", "cell": "1.45 nm², with 137 atoms in the slab and its layer, 1×1 k-points and a cutoff of 540 eV", "not_searched": ["The clean face's reaction O–H* + SiH₂(NEt₂)₂ → O–SiH(NEt₂)₂* + H₂ wasn't searched here."], "whole_molecule": {"held_by": "no bond or hydrogen bond, going by distances", "shortest_distances_Å": {"its H to an inhibitor's H": 2.19}, "height_of_its_Si_above_the_undisturbed_layer's_highest_heavy_atom_Å": 1.9, "bader_charge_of_the_bound_molecule_e": 0.0, "binding_energy_eV": {"r²SCAN+rVV10": -0.72, "rev-vdW-DF2": -0.64, "optB88-vdW": -1.01, "HSE06-D3(BJ)": -0.75, "ωB97M-V": -0.82, "spread": "0.37 eV (51%)"}, "vibrations": "estimated", "desorption": {"log10_rate_constant_per_second": {"r²SCAN+rVV10": [11.7, "at once", "at once"], "rev-vdW-DF2": [12.6, "at once", "at once"], "optB88-vdW": [8.2, 10.3, 11.6], "HSE06-D3(BJ)": [11.3, 12.8, "at once"], "ωB97M-V": [10.5, 12.1, "at once"], "spread": [4.4, null, null]}}}, "fastest_reaction_by_r²SCAN+rVV10_at_250_C": {"equation": "O–H* + SiH₂(NEt₂)₂ → O–SiH₂(NEt₂)* + HNEt₂", "sort": "exchange of its NEt₂ with the face's O–H", "lengths_at_its_top_Å": {"O–H, parting": 1.51, "H–N, forming": 1.09, "Si–O, forming": 2.48}, "reaction_energy_with_the_by_product_in_the_gas_eV": {"r²SCAN+rVV10": -0.65, "rev-vdW-DF2": -0.54, "optB88-vdW": -0.75, "HSE06-D3(BJ)": -0.68, "ωB97M-V": -0.71, "spread": "0.21 eV (32%)"}, "desorption_barrier_of_the_by_product_eV": {"r²SCAN+rVV10": 0.4, "rev-vdW-DF2": 0.37, "optB88-vdW": 0.57, "HSE06-D3(BJ)": 0.41, "ωB97M-V": 0.49, "spread": "0.20 eV (50%)"}, "vibrations": "calculated and estimated", "log10_prefactor_per_second_at_250_C": 11.2}}}, "comparison": {"about": "These are calculated steps on ideal slabs, and no forecast of whether or where a film grows, even where the methods agree. A rule that we built on such steps called 22 of 50 published cases of selective deposition rightly (44%), where always saying “no selectivity” gets 25. What follows comes from the same states as the rates above. The precursor's uptake is how often an empty site gains it for at least a second. Where the bound molecule stays that long, every collision is assumed to count, less any that a calculated saddle before that state turns back. Otherwise it's the collisions times the chance of its likeliest reaction that leaves its central atom there. It has a range where a product can fall back or carry that atom off, or where the whole molecule, if it ignored its neighbours, would fill most sites but leaves within a second, as the further step that uses that state up takes a second or no time. Where r²SCAN+rVV10 has a by-product leave within that second, its calculated exit is the further step, and gives no range. By our own criterion the inhibitor stays where a lone molecule takes the layer's form within 100 s at 100 Pa, and then can't return to the gas within a second. A form that loses an H to a metal, or an acidic one to a bare metallic nitride's N or a metal's adsorbed O (whose hop to the metal is assumed), stays instead unless it's over 0.2 eV uphill in free energy, with that H adsorbed or gone as H₂ at 0.1 Pa, and always where we lack the H's energy. The layer is then taken to be complete, unless heat removes one of its molecules, or takes one over the top of a scission on a metal (other than a β hydrogen's), within a second, which may only thin it, and the precursor then has no rate. Nor has it where a form that wouldn't last crosses such a top, or loses one of two fragments other than H, sooner than it returns to the gas. Otherwise, where no form stays the surface is taken to be clean, though a few molecules may still break there, and where only another form does, whose layer wasn't calculated, the precursor has no rate. A layer is full by our own cut-off on what a further molecule gains, and a missing molecule's site is as it was before the inhibitor came. Further bonds, cross-links and reactions of a molecule's leftover ligands are left out, and only a few sorts of loss were searched. A form that has given off a by-product is assumed not to return, though on a hydroxylated oxide it might, by taking a neighbouring OH's proton.", "the_inhibitor's_fate": {"Mo(110)": {"note": "These leave out a possible way of decomposing, which wasn't searched.", "r²SCAN+rVV10": ["thins or decomposes", "thins or decomposes", "thins or decomposes"], "rev-vdW-DF2": ["thins or decomposes", "thins or decomposes", "thins or decomposes"], "optB88-vdW": ["thins or decomposes", "thins or decomposes", "thins or decomposes"]}, "SiO₂": {"r²SCAN+rVV10": ["stays", "stays", "is thinned by heat"], "rev-vdW-DF2": ["stays", "stays", "is thinned by heat"], "optB88-vdW": ["stays", "stays", "is thinned by heat"], "HSE06-D3(BJ)": ["stays", "stays", "is thinned by heat"], "ωB97M-V": ["stays", "stays", "is thinned by heat"]}}, "log10_of_the_precursor's_uptake_on_Mo(110)_over_that_on_SiO₂": {"without the inhibitor": {"r²SCAN+rVV10": [0.0, 0.3, 1.4], "rev-vdW-DF2": [0.0, 0.7, 1.9], "optB88-vdW": [0.0, 0.0, 0.2], "spread": [0.0, 0.7, 1.7]}}, "at_250_C": {"the inhibitor": "By r²SCAN+rVV10, on Mo(110) the inhibitor thins or decomposes, and on SiO₂ it stays. On Mo(110) heat breaks up a better-held molecule of the layer in very roughly 10^-10 s (C₅H₁₄NSi* → CH₂* + C₄H₁₂NSi*, -0.3 eV), though its fragments may rejoin. What that leaves can differ from the calculated gap. On Mo(110) H₂O removes a better-held molecule of the layer in about 10^-1 s (C₅H₁₄NSi* + H₂O → SiMe₃(NMe₂) + OH*, +0.4 eV), which may only thin it, as it's crowded. What that leaves can differ from the calculated gap. On SiO₂ the inhibitor's own barrier is rough, as its top is no saddle. On SiO₂ heat removes a better-held molecule of the layer in very roughly 10^1 s (C₃H₉OSi* + H* → C₃H₁₀OSi, +2.2 eV), but that uses up the acidic H, and so only thins it. What that leaves can differ from the calculated gap. On SiO₂ one more molecule would still lower the free energy, by about 0.5 eV. On SiO₂ our full layer is denser than most measured trimethylsilyl layers on silica, so a real one may block far less. The film's own surface is like SiO₂, so in this model further doses of the inhibitor would fare on the film as they do there.", "without the inhibitor": "By r²SCAN+rVV10, on Mo(110) the precursor binds by 3.6 eV and stays, and is assumed to be taken up at every collision, which is an upper limit, as any barrier on its way in is left out. On SiO₂ the precursor is taken up by reacting (O–H* + SiH₂(NEt₂)₂ → O–SiH₂(NEt₂)* + HNEt₂), at very roughly 10^4 s⁻¹. On SiO₂ the top is approximate, so the rate is rough. On SiO₂ part of that reaction's way has no calculated top, so the rate may be too high. Its calculated uptake is within tenfold on the two by all 3 methods. It's over 1 s⁻¹ on both by all 3 methods."}}, "run_times": {"about": "Measured hours of all the calculations that this pair draws on, most of which other records share. A card is a GPU.", "programs": ["dft", "dft", "PET-MAD-S 1.6.0", "simple-dftd3 1.7"], "r²SCAN+rVV10": {"core_hours": 1636.28}, "rev-vdW-DF2": {"core_hours": 164.61}, "optB88-vdW": {"core_hours": 192.39}, "HSE06-D3(BJ)": {"core_hours": 24.15, "card_hours": 0.19}, "ωB97M-V": {"core_hours": 75.47, "card_hours": 0.35}, "searches, and other runs": {"core_hours": 573.02, "card_hours": 0.25}}}